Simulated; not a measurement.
{"formula": "Sr6HfO8", "space_group": "Fm-3m", "property": "Seebeck coefficient against doping and temperature", "of": {"carriers": "electrons"}, "method": {"name": "Boltzmann equation at a constant relaxation time, on r²SCAN's bands with spin–orbit coupling", "program": "The DFT code and BoltzTraP2 26.3.1"}, "notes": ["BoltzTraP2 interpolated the bands from 39 k-points that symmetry leaves distinct, and misses further points near the edges by about 3 meV.", "Each mass is that of one parabolic band with as many electrons and the same conductivity or Seebeck coefficient.", "While one sign of carrier conducts, the coefficient depends on how the relaxation time changes with energy, and not on its length. The second set of values has scattering in proportion to the density of states, which in doped crystals missed measurements by more, nearly always falling short, and sometimes had the wrong sign.", "Doping only moves the Fermi level in the static crystal's bands, which is crude at 10²¹ per cm³. Phonon drag and polarons are left out, and whether the crystal can be so doped or so heated isn't calculated.", "The remaining notes are on the crystal's structure and ground state.", "The gap in r²SCAN is typically 20 to 30% too narrow, by our tests."], "caution": "Some of these results are doubtful; see the notes after them.", "structure": {"cell": {"a": 10.132}, "sites": [["Sr", "24d", 0, 0.25, 0.25], ["Hf", "4a", 0, 0, 0], ["O", "8c", 0.25, 0.25, 0.25], ["O", "24e", 0.2098, 0, 0]], "relaxed_in": "r²SCAN", "starting_structure": "a calculated one, made by putting other elements into a structure from the Materials Project or the Crystallography Open Database and relaxing it with the learned potential PET-OMat"}, "values": {"net_doping_per_cm3": [1e+18, 1e+19, 1e+20, 1e+21], "seebeck_coefficient_microvolt_per_K": {"300 K": [-406, -215, -71, -47], "600 K": [-505, -310, -146, -88], "900 K": [-588, -392, -219, -122]}, "seebeck_coefficient_with_scattering_by_density_of_states_microvolt_per_K": {"300 K": [-354, -169, -40, -15], "600 K": [-442, -248, -77, -14], "900 K": [-496, -300, -116, -22]}, "conductivity_over_relaxation_time_1e18_per_ohm_m_s": {"300 K": [0.054, 0.53, 4.9, 37], "600 K": [0.05, 0.5, 4.7, 36], "900 K": [0.046, 0.46, 4.4, 36]}, "fermi_level_above_the_conduction_band_bottom_eV": {"300 K": [-0.06, 0.01, 0.14, 0.42], "600 K": [-0.17, -0.05, 0.12, 0.4], "900 K": [-0.31, -0.13, 0.08, 0.38]}, "conductivity_mass_in_electron_masses": {"300 K": [0.53, 0.53, 0.57, 0.76], "600 K": [0.56, 0.56, 0.6, 0.77], "900 K": [0.61, 0.61, 0.65, 0.79]}, "seebeck_mass_in_electron_masses": {"300 K": [0.51, 0.51, 0.53, 1.6], "600 K": [0.55, 0.55, 0.63, 1.5], "900 K": [0.69, 0.7, 0.81, 1.5]}, "highest_power_factor_over_relaxation_time_1e10_W_per_m_K2_s": {"300 K": 8.2, "600 K": 28, "900 K": 53}, "doping_at_that_power_factor_per_cm3": {"300 K": 1e+21, "600 K": 1e+21, "900 K": 1e+21}, "seebeck_coefficient_at_that_power_factor_microvolt_per_K": {"300 K": -47, "600 K": -88, "900 K": -122}, "with_a_coefficient_of_at_least_100_microvolt_per_K": {"highest_power_factor_over_relaxation_time_1e10_W_per_m_K2_s": {"300 K": 2.9, "600 K": 24}, "doping_at_that_power_factor_per_cm3": {"300 K": 3e+19, "600 K": 6e+20}, "seebeck_coefficient_at_that_power_factor_microvolt_per_K": {"300 K": -130, "600 K": -100}}, "gap_of_these_bands_eV": 4.11}, "ground_state": {"method": "r²SCAN", "program": "dft", "energy_above_hull_meV_per_atom": 24, "magnetic_order": "none"}, "notes_on_the_results": {"notes": ["The bands have a gap of 4.11 eV, against a gap of 4.14 eV without spin–orbit coupling.", "Within 0.3 eV of their bottom, the conduction bands have minima at Γ (one valley) and at Γ (one valley, shared by 2 bands, 0.29 eV higher).", "The highest power factor is sought among the dopings of 10¹⁷ to 10²¹ per cm³ that give the coefficient the carriers' own sign, and leave the Fermi level within 0.5 eV of the gap. At 300, 600 and 900 K it is still rising at one of those limits. At 300 and 600 K its coefficient is under 100 μV/K in size, so the carriers' own conduction of heat would leave a poor thermoelectric."], "on_the_method": {"known_error": "In our only tests with gaps over 1 eV in r²SCAN, on three oxides and TiCoSb, whose gaps reach 2.2 eV, it fell short of all 14 measured coefficients, typically by a third."}}, "run_times": {"this_property": ["r²SCAN+SOC single point with band energies, 2 runs (15 atoms, 4×4×4 k-mesh): 9 s (bands at 16 k-points) and 29 s (bands at 53 k-points) on 16 vCPUs (AMD EPYC).", "r²SCAN+SOC single point with band energies (15 atoms, 4×4×4 k-mesh, bands at 2 k-points): 18 s on 4 vCPUs (AMD EPYC).", "BoltzTraP2, band interpolation and Boltzmann transport (15 atoms, 19 bands, 39 irreducible k-points): 7 s on 4 vCPUs (AMD EPYC).", "BoltzTraP2, band interpolation and search for valleys (15 atoms, 19 bands, 39 irreducible k-points): 3 s on 4 vCPUs (AMD EPYC).", "Together these used 12 vCPU-minutes."]}}